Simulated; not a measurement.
{"formula": "Sr4SbPO", "space_group": "I4mm", "property": "dielectric response", "method": {"name": "r²SCAN perturbation theory for the field, and r²SCAN+rVV10 finite displacements for the vibrations, at 0 K", "program": "dft", "known_error": "In our tests against measurements, in r²SCAN, electronic permittivities of main-group and closed-shell compounds were typically 4% too high (65 crystals), and static ones from 20 to 40 were 16% off (20, mostly measured at room temperature)."}, "notes": ["In our tests on crystals that have gaps under 1.5 eV and no Pb or Bi, the electronic permittivity was up to 40% off.", "The indices and the reflectance, at normal incidence, hold well below the gap and above the vibrations, and the polarisability is by Clausius and Mossotti's relation. A single permittivity is a mean over directions, and the single index and the reflectance follow from the mean electronic permittivity. The principal indices are listed lowest first, and the birefringence is their spread.", "Tensors have x along a and y in the plane of a and b, and a Born tensor is that of the atom at its site's listed position, with a row for each direction of the field. An element's sites are numbered in the structure's order.", "The listed frequencies are harmonic, at Γ and transverse, with each degenerate set given once. Stability away from Γ wasn't calculated.", "The static permittivity is for a cell that keeps its shape, so it leaves out any part from a piezoelectric strain.", "The values leave out spin–orbit coupling.", "The remaining notes are on the crystal's structure and ground state.", "The gap in r²SCAN+rVV10 is typically 20 to 30% too narrow, by our tests.", "With spin–orbit coupling a gap in r²SCAN+rVV10 is usually too narrow, so it needn't be nearer the real one than the gap without."], "structure": {"cell": {"a": 4.847, "c": 16.954}, "sites": [["Sr", "2a", 0, 0, 0], ["Sr", "2a", 0, 0, 0.3536], ["Sr", "4b", 0, 0.5, 0.1599], ["Sb", "2a", 0, 0, 0.8045], ["P", "2a", 0, 0, 0.5336], ["O", "2a", 0, 0, 0.1452]], "relaxed_in": "r²SCAN+rVV10", "starting_structure": "a calculated one from the Open Quantum Materials Database"}, "values": {"static_permittivity": 20.4, "electronic_permittivity": 6.71, "ionic_permittivity": 13.7, "refractive_index": 2.59, "principal_refractive_indices": [2.547, 2.612, 2.612], "birefringence": 0.065, "reflectance_below_the_gap": 0.196, "electronic_polarisability_Å3_per_formula_unit": 31.2, "static_permittivity_tensor": [[23.7, 0, 0], [0, 23.7, 0], [0, 0, 13.9]], "electronic_permittivity_tensor": [[6.82, 0, 0], [0, 6.82, 0], [0, 0, 6.49]], "born_charges_e": [{"site": "Sr1", "mean": 2.42, "tensor": [[2.37, 0, 0], [0, 2.37, 0], [0, 0, 2.51]]}, {"site": "Sr2", "mean": 2.24, "tensor": [[2.35, 0, 0], [0, 2.35, 0], [0, 0, 2.03]]}, {"site": "Sr3", "mean": 2.33, "tensor": [[2.61, 0, 0], [0, 2.14, 0], [0, 0, 2.24]]}, {"site": "Sb", "mean": -3.01, "tensor": [[-3.09, 0, 0], [0, -3.09, 0], [0, 0, -2.87]]}, {"site": "P", "mean": -3.28, "tensor": [[-3.18, 0, 0], [0, -3.18, 0], [0, 0, -3.48]]}, {"site": "O", "mean": -3.03, "tensor": [[-3.21, 0, 0], [0, -3.21, 0], [0, 0, -2.67]]}], "infrared_active_frequencies_cm-1": [65, 80, 103, 104, 129, 138, 166, 172, 227, 290, 342], "permittivity_that_each_adds": [5.04, 0.0, 0.72, 0.45, 0.79, 4.67, 0.0, 0.0, 0.81, 0.4, 0.84], "other_optical_frequencies_cm-1": [85], "highest_polar_longitudinal_frequency_cm-1": 379}, "ground_state": {"method": "r²SCAN+rVV10", "program": "dft", "energy_above_hull_meV_per_atom": 2, "magnetic_order": "none"}, "notes_on_the_results": {"notes": ["Of the 13.7 that the ions add to the mean permittivity, 5.04 comes from the vibration at 65 cm⁻¹ (kinetic energy 84% Sr and 13% Sb) and 4.67 from that at 138 cm⁻¹ (70% P and 29% Sr). The polar vibrations' mean frequency, weighted by what each adds and taken over inverse squares, is 91 cm⁻¹.", "The lowest optical vibration's kinetic energy is 84% Sr and 13% Sb, and the highest one's 89% O and 11% Sr."]}, "run_times": {"this_property": ["r²SCAN+rVV10 finite-difference Γ-point phonons with their ground state (7 atoms, 72 k-points): 35 s on 16 vCPUs (AMD EPYC).", "r²SCAN DFPT permittivity and Born charges with their ground state (7 atoms, 72 k-points, 576-point k-mesh for the density and further k-points of its own for the field's response): 2.8 min on 4 vCPUs (AMD EPYC).", "Together these used 21 vCPU-minutes."]}}